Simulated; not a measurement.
{"property": "XPS core-level shifts at a defect", "host": "α-Al₂O₃", "formula": "Al2O3", "space_group": "R-3c", "defect": "C on a site of Al next to a vacancy of Al", "symbol": "C_Al–v_Al(-2)", "charge": -2, "series": ["Core-level shifts of C in α-Al₂O₃", "Core-level shifts of the host's atoms around a guest on a site of Al next to a vacancy of Al in α-Al₂O₃"], "method": "Every value is calculated by DFT, and not measured, in the plane-wave PAW program VASP 6.6.1. The cell has 190 sites, on a lattice from r²SCAN in our DFT code, with one mean-value k-point, a cutoff of 410 eV and the PAW files Al_GW, C and O. The start is the lowest state of this charge in an earlier search of many sites, shapes and spins, in r²SCAN and HSE06. Its relaxation is in the meta-GGA r²SCAN, as a closed shell. That state's bonds, charges and core levels are used to choose at most three atoms, within 5.5 Å of the defect. On that structure, r²SCAN, the screened hybrid HSE06 and the GGA PBEsol give each one's binding energy as the difference of two total energies (ΔSCF), without and with a whole core hole. Its electron leaves the cell, the valence electrons relax, and the atoms and the other core electrons are held. The hole has no spin, and there is no spin–orbit coupling. Such an energy holds a constant of the PAW file, so only its shift is given, from a reference in the same supercell. Our own code aligns each cell with the perfect one by its far atoms' core levels, and takes out the potential of a charged defect's images, as Kumagai and Oba's point charges (Phys. Rev. B 89, 195205) in the crystal's calculated static permittivity. Bader charges are from critic2, with the smooth valence density summed in the whole density's basins, so they can differ from all-electron ones. The warm-ups start from neutral atoms' density, which in a charged cell draws a harmless warning from VASP's mixer (BRMIX).", "definitions": "A positive shift is to a higher binding energy. It's that between two peaks of one sample, with one Fermi level, in the limit of few defects. A defect that moves the Fermi level also moves all the peaks together, which isn't counted. A charged defect's own potential is counted, with no screening by free carriers or by a nearby defect of the other sign. The initial-state part is from the Kohn–Sham core level in the ground state, and the screening part is the rest, which is negative where the electrons screen the hole better than at the reference. The final state is the one that an SCF with a closed shell reached, and there are no satellites, widths or intensities. Few atoms lie beside a dilute defect, so a shift doesn't show that its peak could be seen. A small v is a vacancy.", "lab_check": "This method missed its lab check, whose mark was a mean miss of 25%. On 36 shifts of a host's atom with one or two known bonds changed, r²SCAN's mean miss was 0.63 eV, or 56% of the measured shifts' mean size (59% in HSE06 and 52% in PBEsol). Of the 34 that were measured at 0.3 eV or more, it gave 33 the right sign and 1 almost no shift, but it gave the smaller shift of Si–H in silicon the wrong sign. All are lines of O, C, Si, Ge or As, so no metal's line was checked, and none was measured at a lone defect in a bulk crystal. They are of the same bond at a surface, at an interface or in a film, where its strain, screening and charge differ. Our shift was too large in 13 of the 14 where our defect was charged (mostly O–H), and too small in 15 of the 22 where it was neutral. On 6 shifts between two forms of a guest, mostly in heavily doped or implanted samples, r²SCAN's mean miss was 2.55 eV (89%), with every sign right. Most of that miss is from two shifts in SiO₂ between forms of opposite charge, which it made about 2.5 times too large.", "known_error": "In our tests in r²SCAN, a cell about twice as large moved 35 shifts at 16 charged defects by a mean 0.02 eV (1.5% of their mean size) and at most 0.08, and 12 shifts at 6 neutral ones by a mean 0.04 eV (6%) and at most 0.15, at a deep defect in silicon. A cutoff of 600 eV with harder PAW files for the light elements moved 20 shifts by a mean 0.01 eV (0.7%). Like atoms' core levels in the perfect cells differ by up to 0.04 eV, and mostly by under 0.01, so a shift of under 0.1 eV means little. Searching 61 defects again, with three times the random moves, found a lower state at 7 of their 183 stable charges (4%).", "lines": [{"line": "C 1s", "atom": "C2", "which": "the defect's own C", "neighbours_in_r²SCAN": "3 O at 1.29 Å", "Bader_charge_in_r²SCAN_e": 2.34, "against": "the line of C_Al(+1) in the same crystal", "note": "With the hole the lowest empty level lies only 0.03 eV in r²SCAN and 0.03 eV in PBEsol above the highest filled one, at this k-point, and the far atoms feel only part of the charge that they do of a hole in the perfect crystal (67% in r²SCAN and 64% in PBEsol). So some charge may have fallen towards that hole, or another final state may lie close by, and this shift is less sure. With the hole in the reference the lowest empty level lies only 0.16 eV in r²SCAN and 0.14 eV in PBEsol above the highest filled one, at this k-point. So some charge may have fallen towards that hole, or another final state may lie close by, and this shift is less sure.", "shift_eV": {"r²SCAN": -0.94, "HSE06": -0.91, "PBEsol": -0.93}, "agreement_between_methods": "The three methods agree on the sign. They span 0.03 eV, or 3% of their mean size.", "parts_in_r²SCAN_eV": {"initial_state": -1.05, "screening": 0.11}, "alignment_and_images_included_in_r²SCAN_eV": -1.03, "reference_sites_in_r²SCAN": [{"neighbours": "3 O at 1.30 Å", "Bader_charge_e": 2.31}]}, {"line": "O 1s", "atom": "O4", "which": "the O whose bonds the defect changes most, or one of several such, which is on or near a site of its own, 1.3 Å from the nearest part of the defect", "neighbours_in_r²SCAN": "1 C at 1.29 Å and 2 Al at 1.97 to 2.01 Å", "Bader_charge_in_r²SCAN_e": -1.38, "against": "the line of O in the perfect crystal", "shift_eV": {"r²SCAN": 2.07, "HSE06": 2.1, "PBEsol": 1.92}, "agreement_between_methods": "The three methods agree on the sign. They span 0.18 eV, or 9% of their mean size.", "parts_in_r²SCAN_eV": {"initial_state": 1.99, "screening": 0.08}, "alignment_and_images_included_in_r²SCAN_eV": -0.73, "reference_sites_in_r²SCAN": [{"neighbours": "4 Al at 1.86 to 1.97 Å", "Bader_charge_e": -1.67}]}, {"line": "O 1s", "atom": "O13", "which": "of the O at and around the defect, the one with the largest initial-state shift, which is on or near a site of its own, 2.0 Å from the nearest part of the defect", "neighbours_in_r²SCAN": "3 Al at 1.76 to 1.85 Å", "Bader_charge_in_r²SCAN_e": -1.64, "against": "the line of O in the perfect crystal", "shift_eV": {"r²SCAN": -1.92, "HSE06": -1.91, "PBEsol": -1.86}, "agreement_between_methods": "The three methods agree on the sign. They span 0.06 eV, or 3% of their mean size.", "parts_in_r²SCAN_eV": {"initial_state": -2.09, "screening": 0.17}, "alignment_and_images_included_in_r²SCAN_eV": -0.68, "reference_sites_in_r²SCAN": [{"neighbours": "4 Al at 1.86 to 1.97 Å", "Bader_charge_e": -1.67}]}], "structure_in_r²SCAN": {"shape": "One Al lies between the sites, with 6 O at 1.89 to 1.95 Å. One C lies between the sites, with 3 O at 1.29 Å. A 6-fold site of Al is empty, 1.86 Å from the Al and 5.21 Å from the C. A 6-fold site of Al is empty, 4.64 Å from the Al and 1.29 Å from the C. A 6-fold site of Al is empty, 1.99 Å from the Al and 1.36 Å from the C. Those two atoms are 3.35 Å apart.", "largest_force_eV_per_Å": 0.02, "nearest_and_most_shifted_atoms": {"columns": "atom, x, y and z (Å from the defect's middle), Bader charge (e), and initial-state shift (eV; Al 2p, C 1s and O 1s) from its own site in the perfect crystal, or for one of the defect's own atoms from its reference", "rows": ["Al1 0.002 -0.001 1.623 +2.51 -0.48", "C2 0.002 -0.001 -1.725 +2.34 -1.05", "O3 -1.291 -0.007 -1.698 -1.38 +1.99", "O4 0.655 -1.117 -1.697 -1.38 +1.99", "O5 0.643 1.123 -1.699 -1.38 +1.99", "O6 0.929 1.371 2.537 -1.67 -0.67", "O7 0.726 -1.490 2.537 -1.67 -0.67", "O8 -1.650 0.116 2.537 -1.67 -0.68", "O9 -0.728 1.483 0.599 -1.67 -0.58", "O10 -0.919 -1.375 0.599 -1.67 -0.58", "O11 1.652 -0.111 0.599 -1.67 -0.58", "O12 -1.025 1.494 -3.897 -1.64 -2.08", "O13 -0.778 -1.638 -3.897 -1.64 -2.09", "O14 1.810 0.142 -3.897 -1.64 -2.09", "O15 -0.760 1.344 4.912 -1.64 -1.91", "O16 -0.782 -1.332 4.912 -1.64 -1.91", "O17 1.547 -0.014 4.912 -1.64 -1.91"]}, "references": {"C_Al(+1)": "One C lies 0.86 Å from a 6-fold site of Al, with 3 O at 1.30 Å."}, "primitive_cell_Å": ["-4.7596 0.0000 0.0000", "2.3798 -4.1219 0.0000", "-2.3798 1.3740 4.3321"], "supercell_matrix": [[-2, -3, -1], [0, 2, -1], [3, 0, -1]], "nearest_image_Å": 12.7}, "run_times": ["r²SCAN relaxation in VASP, with core levels and a triplet's single point, 2 runs (189 to 190 atoms): 694 to 718 s each on 16 vCPUs (AMD EPYC, Intel Xeon).", "r²SCAN relaxation of the perfect cell in VASP, with core levels and Bader charges (190 atoms): 284 s on 16 vCPUs (AMD EPYC).", "r²SCAN single point in VASP, and its Bader charges in critic2, 3 runs (189 to 190 atoms): 224 to 292 s each on 16 vCPUs (AMD EPYC).", "r²SCAN single points without a core hole and with each, in VASP, from a semilocal warm-up, 3 runs (189 to 190 atoms): 305 to 1,765 s each on 16 vCPUs (AMD EPYC, Intel Xeon).", "HSE06 single point without a core hole, in VASP, from a semilocal warm-up, 3 runs (189 to 190 atoms): 979 to 1,402 s each on 16 vCPUs (AMD EPYC).", "HSE06 single point with a core hole, in VASP, from a semilocal warm-up, 5 runs (189 to 190 atoms): 1,019 to 1,827 s each on 16 vCPUs (AMD EPYC).", "PBEsol single points without a core hole and with each, in VASP, from a semilocal warm-up, 3 runs (189 to 190 atoms): 150 to 1,191 s each on 16 vCPUs (AMD EPYC).", "PBEsol single point without a core hole, in VASP, from a semilocal warm-up (190 atoms): 63 s on 16 vCPUs (Intel Xeon)."]}